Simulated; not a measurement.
{"material": "P-3m1 PtSe₂(0001) on F-43m BN(110)", "family": "metals on semiconductors and insulators", "design": {"substrate": "BN F-43m", "film": "PtSe2", "fit": 1}, "method": "One abrupt interface between two stoichiometric slabs in vacuum, at 0 K, with the film strained to the substrate. Indices are on the axes of each space group's standard setting. Each crystal was relaxed beforehand in r²SCAN+rVV10 in VASP. The learned potential PET-MAD ranked its faces and endings, and with D3 chose the arrangement, and but for magnetic metals and some other magnets set the film's thinning and inner displacements and each slab's far face, which DFT holds as they are. r²SCAN+rVV10 in our DFT code (PAW, 480 eV, dipole correction) relaxed up to 6 Å on each side of the interface, and the same atoms of each slab alone, for up to three pairs of endings. The values are those of the pair with the highest work of separation less the cost of its two cuts, which is the potential's less what the bare slabs gain in DFT. Band edges are those of the unstrained bulk crystals in HSE06, plus any spin–orbit shift from r²SCAN in VASP, lined up by the atoms' potentials in each slab's middle, and followed to the interface along any field there.", "check_against_measurements": {"summary": "The barriers were compared with published measurements on 249 pairs, whatever face was measured and with a pair's two barriers related by its measured gap, and were 0.45 eV off for electrons and 0.53 for holes (root mean square), with the largest misses on wide gaps. Their differences between two substrates under one metal beat predicting none, though for electrons only narrowly without the gaps of over 5 eV, but those between two metals on one substrate didn't: they were 0.44 eV off against 0.38, though 70% of those measured at 0.2 eV or more had the right sign. The works were compared with those of 62 pairs, mostly from liquid drops on ceramics or glass and then raised by 28% (the median by which the solid metals' calculated surface energies exceed their liquids' measured surface tensions), and were 0.76 J/m² too high on average, most of all on nitrides, SiC and diamond, and their differences were worse than predicting none (1.04 against 0.54 J/m²). The dipole is unchecked. Where two metals' barriers were calculated to differ by 0.65 eV or more, the measured difference was typically a third of that, so a ranking of metals is the calculation's, and may not hold in real contacts. The 25 electron barriers that were calculated at 0.6 eV or less, with 1.5 eV or more for holes, were 0.5 eV too low on average. About a fifth of the library was added after this comparison: most of its magnets, ordered alloys and semimetals, every crystal of over 24 atoms, and those with Pr, Nd or a noble gas. Eleven electron barriers with those metals, seven of them Cr's, were then 0.77 eV off, or 0.43 without Cr on BN, which was 2.2 eV too low. Three more were stopped unfinished.", "properties": {"electron barrier": {"bar": "missed, with an error in a change of substrate of 0.63 eV, against a bar of 0.40 and 1.31 for predicting no change", "least_change_taken_as_resolved": "0.65 eV"}, "hole barrier": {"bar": "missed, with an error in a change of substrate of 0.80 eV, against a bar of 0.40 and 1.71 for predicting no change", "least_change_taken_as_resolved": "0.8 eV"}}, "failed": {"a barrier's change between two metals on one substrate": "an error of 0.44 eV, against a bar of 0.40 and 0.38 for predicting no change", "work of separation": "an error in a change of 1.04 J/m², against a bar of 0.45 and 0.54 for predicting no change"}}, "known_limit": "Against measurements of liquid metals on crystals with a gap, this method's works of separation did worse than predicting no change. They are those of ideal, clean faces, and can be many times the measured ones, above all on diamond, SiC and nitrides. Our DFT code often warns that a k-mesh, which is shifted off Γ, lacks the crystal's symmetry. For 107 bulk crystals with that warning, the HSE06 gaps were within 0.1 eV of VASP's. Its effect on the slabs is untested.", "warnings": ["Nothing tests how far the two crystals would react in time, or whether this interface could be grown. Other faces, endings or oxygen contents can give very different values."], "caution": "Some of these results are doubtful; see the notes after them.", "substrate": {"formula": "BN", "space_group": "F-43m", "lattice_lengths_A": [3.611, 3.611, 3.611], "face": "(110)", "cells_in_the_ending": 1, "outer_planes_before_relaxing": "BN, BN at 1.3 Å, BN at 2.6 Å", "on_the_relaxed_bare_face": "each element's outermost atom lies at a depth of 0.0 Å for N and 0.2 Å for B", "hse06_gap_eV": 5.79, "r2scan_rvv10_gap_without_spin_orbit_coupling_eV": 4.96, "spin_orbit_coupling_included": false, "bare_ionisation_energy_eV": 7.92, "bare_electron_affinity_eV": 2.13}, "film": {"formula": "PtSe2", "space_group": "P-3m1", "lattice_lengths_A": [3.73, 3.73, 5.346], "face": "(0001)", "cells_in_the_ending": 1, "outer_planes_before_relaxing": "Se, Pt at 1.3 Å, Se at 2.6 Å", "on_the_relaxed_bare_face": "each element's outermost atom lies at a depth of 0.0 Å for Se and 1.4 Å for Pt", "note": "The lattice lengths are the unstrained crystal's, and the bare levels the strained film's.", "bare_work_function_eV": 4.94}, "fit": "4 cells of PtSe₂(0001) on 5 of BN(110), with [11-20] along [001], in 46.1 Å² and 146 atoms; the film is strained by −1.2% and −3.2% in the plane and +3.6% along its normal", "values": {"electron_barrier_eV": 2.67, "hole_barrier_eV": 3.12, "work_of_separation_J_per_m2": 0.32, "shortest_distance_across_A": 3.34, "interface_dipole_eV": 0.15}, "standard_errors": {"electron_barrier_eV": 0.25, "hole_barrier_eV": 0.25, "interface_dipole_eV": 0.25}, "definitions": {"electron_barrier_eV": "The substrate's conduction edge less the Fermi level.", "hole_barrier_eV": "The Fermi level less the substrate's valence edge.", "work_of_separation_J_per_m2": "The energy to part the interface into two relaxed slabs, with the film still strained.", "shortest_distance_across_A": "The shortest distance between an atom of the substrate and one of the film.", "interface_dipole_eV": "How far joining raises the film's levels against the substrate's, from where a common vacuum level puts them.", "standard_errors": "Rough allowances for tied endings, a field in a slab, charge in r²SCAN's bands or a semimetal's gap on the k-mesh. They aren't statistical, and leave out the method's own error."}, "search": ["the learned potential PET-MAD, with D3's dispersion, relaxed 32 placings, and has a work of separation of 0.31 J/m² for this one", "BN ends, before relaxing and in one cell of its face, in BN, BN at 1.3 Å, BN at 2.6 Å", "PtSe₂ ends, before relaxing and in one cell of its face, in Se, Pt at 1.3 Å, Se at 2.6 Å"], "other_endings": [], "bonding": "shortest distance across 3.34 Å (Se–N, the film's atom first); contacts within 1.17 times their covalent radii and 0.7 Å of both atoms' shortest: none", "structure": {"cell_A": [[0.0, 3.611, 0.0], [-12.765, 0.0, 0.0], [0.0, 0.0, 43.2]], "symbols": "B N B N B N B N B N B N B N B N B N B N B N B N B N B N B N B N B N B N B N B N B N B N B N B N B N B N B N B N B N B N B N B N B N B N B N B N B N B N B N B N B N B N B N B N B N B N B N B N B N B N B N B N B N B N B N Se Pt Se Se Pt Se Se Pt Se Se Pt Se Se Pt Se Se Pt Se Se Pt Se Se Pt Se Se Pt Se Se Pt Se Se Pt Se Se Pt Se", "substrate_atoms": 110, "positions_from_the_learned_potential_A": [[-10.21, 3.42, 7.1], [-8.94, 2.76, 6.88], [-8.94, 1.8, 8.11], [-10.21, 0.92, 8.12], [-10.21, 3.61, 9.45], [-8.94, 2.71, 9.43], [-8.94, 1.81, 10.7], [-10.21, 0.9, 10.7], [-10.21, 3.61, 11.98], [-8.94, 2.71, 11.98], [-8.94, 1.81, 13.25], [-10.21, 0.9, 13.25], [-10.21, 0.0, 14.53], [-8.94, 2.71, 14.53], [-8.94, 1.81, 15.81], [-10.21, 0.9, 15.81], [-10.21, 3.61, 17.06], [-8.94, 2.71, 17.08], [-8.94, 1.8, 18.4], [-10.21, 0.92, 18.39], [-10.21, 3.43, 19.42], [-8.93, 2.77, 19.63], [-7.66, 3.42, 7.1], [-6.38, 2.76, 6.88], [-6.38, 1.8, 8.11], [-7.66, 0.92, 8.12], [-7.66, 3.61, 9.45], [-6.38, 2.71, 9.43], [-6.38, 1.81, 10.7], [-7.66, 0.9, 10.7], [-7.66, 3.61, 11.98], [-6.38, 2.71, 11.98], [-6.38, 1.81, 13.25], [-7.66, 0.9, 13.25], [-7.66, 0.0, 14.53], [-6.38, 2.71, 14.53], [-6.38, 1.81, 15.81], [-7.66, 0.9, 15.81], [-7.66, 3.61, 17.06], [-6.38, 2.71, 17.07], [-6.38, 1.8, 18.39], [-7.66, 0.93, 18.39], [-7.66, 3.43, 19.41], [-6.38, 2.77, 19.62], [-5.11, 3.42, 7.1], [-3.83, 2.76, 6.88], [-3.83, 1.8, 8.11], [-5.11, 0.92, 8.12], [-5.11, 3.61, 9.45], [-3.83, 2.71, 9.43], [-3.83, 1.81, 10.7], [-5.11, 0.9, 10.7], [-5.11, 3.61, 11.98], [-3.83, 2.71, 11.98], [-3.83, 1.81, 13.25], [-5.11, 0.9, 13.25], [-5.11, 0.0, 14.53], [-3.83, 2.71, 14.53], [-3.83, 1.81, 15.81], [-5.11, 0.9, 15.81], [-5.11, 3.61, 17.05], [-3.83, 2.71, 17.07], [-3.83, 1.8, 18.38], [-5.1, 0.93, 18.38], [-5.1, 3.42, 19.4], [-3.83, 2.76, 19.62], [-2.55, 3.42, 7.1], [-1.28, 2.76, 6.88], [-1.28, 1.8, 8.11], [-2.55, 0.92, 8.12], [-2.55, 3.61, 9.45], [-1.28, 2.71, 9.43], [-1.28, 1.81, 10.7], [-2.55, 0.9, 10.7], [-2.55, 3.61, 11.98], [-1.28, 2.71, 11.98], [-1.28, 1.81, 13.25], [-2.55, 0.9, 13.25], [-2.55, 0.0, 14.53], [-1.28, 2.71, 14.53], [-1.28, 1.81, 15.81], [-2.55, 0.9, 15.81], [-2.55, 3.61, 17.05], [-1.28, 2.71, 17.07], [-1.28, 1.8, 18.39], [-2.55, 0.92, 18.38], [-2.55, 3.42, 19.4], [-1.28, 2.77, 19.61], [-0.0, 3.42, 7.1], [-11.49, 2.76, 6.88], [-11.49, 1.8, 8.11], [-0.0, 0.92, 8.12], [-12.76, 3.61, 9.45], [-11.49, 2.71, 9.43], [-11.49, 1.81, 10.7], [-12.77, 0.9, 10.7], [0.0, 3.61, 11.98], [-11.49, 2.71, 11.98], [-11.49, 1.81, 13.25], [-12.77, 0.9, 13.25], [-12.77, 0.0, 14.53], [-11.49, 2.71, 14.53], [-11.49, 1.81, 15.81], [0.0, 0.9, 15.81], [-12.76, 3.61, 17.06], [-11.49, 2.71, 17.08], [-11.49, 1.8, 18.39], [-12.76, 0.93, 18.39], [-12.77, 3.43, 19.41], [-11.49, 2.77, 19.63], [-11.1, 2.19, 36.32], [-12.18, 0.38, 34.96], [-10.07, 0.38, 33.62], [-11.18, 2.19, 30.85], [-12.26, 0.38, 29.5], [-10.14, 0.38, 28.15], [-11.24, 2.18, 25.4], [-12.32, 0.38, 24.07], [-10.22, 0.38, 22.69], [-7.91, 0.38, 36.32], [-8.99, 2.19, 34.96], [-6.88, 2.18, 33.62], [-7.99, 0.38, 30.85], [-9.07, 2.19, 29.5], [-6.95, 2.19, 28.15], [-8.06, 0.38, 25.37], [-9.14, 2.18, 24.05], [-7.04, 2.18, 22.69], [-4.72, 2.19, 36.32], [-5.8, 0.38, 34.96], [-3.68, 0.38, 33.62], [-4.8, 2.19, 30.85], [-5.88, 0.38, 29.5], [-3.76, 0.38, 28.15], [-4.87, 2.18, 25.38], [-5.95, 0.38, 24.05], [-3.83, 0.39, 22.69], [-1.52, 0.38, 36.32], [-2.6, 2.19, 34.96], [-0.49, 2.18, 33.62], [-1.61, 0.38, 30.85], [-2.68, 2.19, 29.5], [-0.57, 2.19, 28.15], [-1.67, 0.38, 25.39], [-2.75, 2.19, 24.05], [-0.63, 2.18, 22.71]], "relaxed_positions_A": [[-10.21, 3.42, 7.1], [-8.94, 2.76, 6.88], [-8.94, 1.8, 8.11], [-10.21, 0.92, 8.12], [-10.21, 3.61, 9.45], [-8.94, 2.71, 9.43], [-8.94, 1.81, 10.7], [-10.21, 0.9, 10.7], [-10.21, 3.61, 11.98], [-8.94, 2.71, 11.98], [-8.94, 1.81, 13.25], [-10.21, 0.9, 13.25], [-10.21, 0.0, 14.53], [-8.94, 2.71, 14.53], [-8.94, 1.81, 15.81], [-10.21, 0.9, 15.81], [-10.21, 3.6, 17.07], [-8.93, 2.7, 17.07], [-8.94, 1.8, 18.41], [-10.21, 0.92, 18.39], [-10.21, 3.43, 19.43], [-8.93, 2.76, 19.63], [-7.66, 3.42, 7.1], [-6.38, 2.76, 6.88], [-6.38, 1.8, 8.11], [-7.66, 0.92, 8.12], [-7.66, 3.61, 9.45], [-6.38, 2.71, 9.43], [-6.38, 1.81, 10.7], [-7.66, 0.9, 10.7], [-7.66, 3.61, 11.98], [-6.38, 2.71, 11.98], [-6.38, 1.81, 13.25], [-7.66, 0.9, 13.25], [-7.66, 0.0, 14.53], [-6.38, 2.71, 14.53], [-6.38, 1.81, 15.81], [-7.66, 0.9, 15.81], [-7.66, 3.6, 17.07], [-6.38, 2.7, 17.08], [-6.38, 1.79, 18.41], [-7.66, 0.92, 18.39], [-7.66, 3.43, 19.42], [-6.38, 2.76, 19.62], [-5.11, 3.42, 7.1], [-3.83, 2.76, 6.88], [-3.83, 1.8, 8.11], [-5.11, 0.92, 8.12], [-5.11, 3.61, 9.45], [-3.83, 2.71, 9.43], [-3.83, 1.81, 10.7], [-5.11, 0.9, 10.7], [-5.11, 3.61, 11.98], [-3.83, 2.71, 11.98], [-3.83, 1.81, 13.25], [-5.11, 0.9, 13.25], [-5.11, 0.0, 14.53], [-3.83, 2.71, 14.53], [-3.83, 1.81, 15.81], [-5.11, 0.9, 15.81], [-5.11, 3.6, 17.06], [-3.83, 2.7, 17.08], [-3.83, 1.79, 18.41], [-5.11, 0.91, 18.38], [-5.1, 3.42, 19.42], [-3.83, 2.76, 19.62], [-2.55, 3.42, 7.1], [-1.28, 2.76, 6.88], [-1.28, 1.8, 8.11], [-2.55, 0.92, 8.12], [-2.55, 3.61, 9.45], [-1.28, 2.71, 9.43], [-1.28, 1.81, 10.7], [-2.55, 0.9, 10.7], [-2.55, 3.61, 11.98], [-1.28, 2.71, 11.98], [-1.28, 1.81, 13.25], [-2.55, 0.9, 13.25], [-2.55, 0.0, 14.53], [-1.28, 2.71, 14.53], [-1.28, 1.81, 15.81], [-2.55, 0.9, 15.81], [-2.55, 3.6, 17.06], [-1.27, 2.71, 17.08], [-1.28, 1.8, 18.41], [-2.55, 0.92, 18.38], [-2.56, 3.43, 19.41], [-1.28, 2.76, 19.62], [-0.0, 3.42, 7.1], [-11.49, 2.76, 6.88], [-11.49, 1.8, 8.11], [-0.0, 0.92, 8.12], [-12.76, 3.61, 9.45], [-11.49, 2.71, 9.43], [-11.49, 1.81, 10.7], [-12.77, 0.9, 10.7], [0.0, 3.61, 11.98], [-11.49, 2.71, 11.98], [-11.49, 1.81, 13.25], [-12.77, 0.9, 13.25], [-12.77, 0.0, 14.53], [-11.49, 2.71, 14.53], [-11.49, 1.81, 15.81], [0.0, 0.9, 15.81], [-12.76, 3.6, 17.07], [-11.49, 2.7, 17.08], [-11.49, 1.79, 18.41], [-12.77, 0.92, 18.39], [-12.77, 3.43, 19.42], [-11.49, 2.76, 19.63], [-11.09, 2.15, 36.6], [-12.17, 0.34, 35.24], [-10.06, 0.34, 33.9], [-11.18, 2.15, 31.13], [-12.25, 0.35, 29.78], [-10.14, 0.34, 28.43], [-11.25, 2.13, 25.53], [-12.33, 0.33, 24.19], [-10.22, 0.34, 22.83], [-7.9, 0.35, 36.6], [-8.98, 2.15, 35.24], [-6.87, 2.15, 33.9], [-7.98, 0.35, 31.13], [-9.06, 2.15, 29.78], [-6.95, 2.15, 28.43], [-8.06, 0.34, 25.52], [-9.14, 2.14, 24.18], [-7.04, 2.13, 22.83], [-4.71, 2.15, 36.6], [-5.79, 0.34, 35.24], [-3.68, 0.34, 33.9], [-4.79, 2.15, 31.13], [-5.87, 0.35, 29.78], [-3.75, 0.34, 28.43], [-4.87, 2.13, 25.52], [-5.95, 0.33, 24.18], [-3.83, 0.35, 22.83], [-1.52, 0.35, 36.6], [-2.6, 2.15, 35.24], [-0.49, 2.15, 33.9], [-1.6, 0.35, 31.13], [-2.68, 2.15, 29.78], [-0.56, 2.15, 28.43], [-1.68, 0.34, 25.52], [-2.76, 2.14, 24.19], [-0.64, 2.13, 22.84]], "largest_force_eV_per_A": 0.142}, "notes_on_the_results": {"warnings": ["PtSe₂ has few states at its Fermi level, which its faces, strain or doping can therefore move, and it's calculated without spin–orbit coupling. On this k-mesh its slab shows a gap of 0.51 eV, within which that level is unsure, and the standard errors allow half of it.", "The calculated cell of PtSe₂ differs in shape from its measured one by over 5%, so the fit and the strains may not be the real crystal's."]}, "run_times": ["structure search with the learned potential PET-MAD and D3 (146 atoms): 631 s on 16 vCPUs (AMD EPYC).", "r²SCAN+rVV10 potentials and edges of a bulk crystal in our DFT code (2 atoms): 5 s on 16 vCPUs (AMD EPYC).", "HSE06 band edges of a bulk crystal in our DFT code (2 atoms): 6 s on 16 vCPUs (AMD EPYC).", "r²SCAN+rVV10 relaxation of a slab in our DFT code, 3 runs (36 to 146 atoms): 34 to 1,233 s each on 16 vCPUs (AMD EPYC, Intel Xeon).", "r²SCAN+rVV10 single point of a slab in our DFT code (146 atoms): 283 s on 60 vCPUs (AMD EPYC).", "r²SCAN+rVV10 single point of a slab in our DFT code, 2 runs (36 to 110 atoms): 116 to 161 s each on 16 vCPUs (AMD EPYC)."]}